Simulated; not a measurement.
{"formula": "SrZnAsF", "space_group": "P4/nmm", "property": "point defect", "of": {"defect": "Zn on Sr's site"}, "method": {"name": "HSE06 supercell at one k-point, with the atoms held where r²SCAN left them after a search in PBEsol, and corrected for its size", "program": "VASP 6.6.1, with our DFT code for the band gap and the permittivities, and pydefect 0.10.1 for the correction", "known_error": "This sort of defect wasn't checked systematically, but donors' levels deeper than 0.1 eV were 0.3 eV from measured ones on average, and anion vacancies' 0.5 eV."}, "notes": ["Charges from +2 to −2 were calculated, in a supercell of 64 atoms whose images lie 11.6 Å apart. There, at one mean-value k-point, away from Γ, VASP relaxed 16 defect structures with PBEsol, and then, with r²SCAN, the best at each charge that the defect held. A relaxation stops, often at its first step in the second functional, once it is predicted to gain under 4 meV more in the first or 8 meV in the second, and that gain is counted. One that runs out of steps may have up to 50 meV left. The size correction (after Kumagai and Oba) uses a static permittivity of 13.1 to 17.0 by axis.", "An electron that might trap itself beside it wasn't sought. Only the nearest neighbours are listed, so longer bonds may be left out."], "caution": "Some of these results are doubtful; see the notes after them.", "structure": {"origin_choice": 2, "cell": {"a": 4.099, "c": 9.124}, "sites": [["Sr", "2c", 0.25, 0.25, 0.3468], ["Zn", "2a", 0.75, 0.25, 0], ["As", "2c", 0.25, 0.25, 0.8318], ["F", "2b", 0.75, 0.25, 0.5]], "relaxed_in": "r²SCAN", "starting_structure": "a calculated one from the Materials Project"}, "values": {"host_band_gap_eV": 1.5, "stable_charges": [0, -1, -2], "transition_levels": [{"charges": "0/-1", "above_valence_band_eV": 0.93, "below_conduction_band_eV": 0.57}, {"charges": "-1/-2", "above_valence_band_eV": 1.15, "below_conduction_band_eV": 0.35}]}, "ground_state": {"method": "r²SCAN", "program": "our DFT code", "energy_above_hull_meV_per_atom": 0, "magnetic_order": "none"}, "notes_on_the_results": {"notes": ["VASP then ran HSE06 on three of the defect's structures and on the perfect cell, with the atoms held. Those are the states that were stable in r²SCAN or might become so, and the hybrid hasn't tested any other charge. The valence-band top is the perfect cell's highest level, moved by r²SCAN's step from its k-point to the true top, and the gap of 1.5 eV is HSE06's by our DFT code.", "As the Fermi level rises through the gap, the defect's charge goes from 0 to −1, then −2. (0/−1) lies 0.93 eV above the valence-band top and 0.57 eV below the conduction-band bottom. (−1/−2) lies 1.15 eV above the valence-band top and 0.35 eV below the conduction-band bottom. No positive state was found to be stable in the gap.", "Counting from the valence-band top, the study from r²SCAN's energies, in the same gap, has (0/−1) at 0.90 eV; (−1/−2) at 1.12 eV.", "At a charge of 0, it has 4 As at 2.74 to 2.85 Å and 4 Zn at 2.88 to 2.93 Å, where Sr had 4 F at 2.48 Å and 4 As at 3.32 Å (of which 4 F are now 3.51 to 3.57 Å away), and lies 1.3 Å off the site. At a charge of −1, with one unpaired electron and 49% of the atoms' spin on one Zn, it has 4 As at 2.91 to 2.99 Å, 4 Zn at 3.07 Å and 4 F at 3.27 to 3.32 Å, where Sr had 4 F at 2.48 Å and 4 As at 3.32 Å, and lies 0.9 Å off the site. At a charge of −2, it has 4 F at 3.07 Å, 5 As at 3.14 to 4.18 Å and 4 Zn at 3.29 to 3.33 Å, where Sr had 4 F at 2.48 Å and 4 As at 3.32 Å, and lies 0.5 Å off the site.", "The charge −1 is stable by only 0.11 eV, which is within this method's error, so it may not be stable at all.", "The remaining notes are on the crystal's structure and ground state.", "At its size, the gap in r²SCAN is typically 20 to 40% too narrow, by our tests, and can be under half the real one."]}, "run_times": {"this_property": ["Our DFT code, r²SCAN single point (8 atoms, 64 k-points): 6 s on 4 vCPUs (AMD EPYC).", "Our DFT code, HSE06 single point (8 atoms, 147 k-points): 24 s on 16 vCPUs (AMD EPYC).", "Our DFT code, r²SCAN single point with band energies (8 atoms, 128 k-points, bands at 4 k-points): 12 s on 4 vCPUs (Intel Xeon).", "Our DFT code, r²SCAN DFPT Γ-point phonons, permittivity and Born charges with their ground state (8 atoms, 144 k-points, 1,152-point k-mesh for the density and further k-points of its own for the field's response): 74 s on 16 vCPUs (AMD EPYC).", "pydefect, finite-size charge corrections, 18 runs: 2 to 3 s each on 4 vCPUs, summing to 39 s.", "Its runs, timed or not, include those on the perfect crystal, and the semilocal search for the defect's structures."]}}